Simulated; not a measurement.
{"formula": "As8Te3", "space_group": "R-3m", "property": "Bader charges", "method": {"name": "r²SCAN+rVV10, with Bader's analysis of the density", "program": "our DFT code", "known_error": "In our tests on over 100 crystals, our DFT code's and VASP's mean charges of an element differed by 0.01 e in the median, and by about 0.3 e at most, in perchlorates, where our DFT code's match a calculation with all the electrons."}, "notes": ["Sites are numbered by element in the order of the structure's list, and are given only where an element's atoms differ by 0.05 e or more.", "A Bader charge is not an oxidation state: in a salt it's usually smaller, and in an alloy it also counts how the atoms share the space.", "Our own script averages the atoms' charges, and gives any maximum of the density on a bond between two like atoms of a non-metal or metalloid to those atoms.", "Electrons between the atoms, as in an electride, count as an atom's unless the density has a maximum there.", "The values leave out spin–orbit coupling."], "values": {"mean_charges_e": {"As": 0.04, "Te": -0.1}, "charges_of_unlike_sites_e": {"As1": -0.02, "As2": 0.0, "As3": 0.17, "As4": 0.0, "Te1": -0.19, "Te2": -0.05}, "mean_basin_volumes_Å3": {"As": 22.2, "Te": 30.4}}, "structure": {"cell": {"a": 3.888, "c": 61.646}, "sites": [["As", "6c", 0, 0, 0.1015], ["As", "6c", 0, 0, 0.1766], ["As", "6c", 0, 0, 0.3644], ["As", "6c", 0, 0, 0.455], ["Te", "3a", 0, 0, 0], ["Te", "6c", 0, 0, 0.2756]], "relaxed_in": "r²SCAN+rVV10", "starting_structure": "a calculated one from the Alexandria database"}, "ground_state": {"method": "r²SCAN+rVV10", "program": "our DFT code", "energy_above_hull_meV_per_atom": 46, "magnetic_order": "none"}, "run_times": {"this_property": ["Our DFT code, r²SCAN+rVV10 single point with Bader charges (11 atoms, 338 k-points): 14 s on 16 vCPUs (AMD EPYC)."]}}